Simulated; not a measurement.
{"series": "Core levels after a step on amorphous Ta₂O₅ with 4.7 OH per nm²: a precursor of Al binds at O–H and loses Me as CH₄", "what_changes": "the rest of the precursor", "about": "These values are gathered from the members' own records, and the series may have further members that aren't given here. A pair of members is compared in the methods that have both. The methods disagree on it if two put it in opposite orders, each by more than any stated margin, and it's otherwise too close to tell if one is within that margin. Signs are counted likewise. A percentage is null where the mean size is within the margin. Agreement between methods doesn't show that they're right.", "quantities": [{"quantity": "Al 2p3/2 binding energy from the clean face's vacuum level, in eV", "methods_and_checks": ["Plane-wave PAW DFT in VASP 6.6.1, as the difference of total energies with and without a core hole, corrected on a surface for the hole's periodic images. Each functional takes the same structure, which r²SCAN+rVV10 in our DFT code relaxed, mostly from a learned potential's proposal. Each element's binding energies are tied to one measured line, so the functionals' agreement on their size shows little, and it's their changes between members that test them. The runs have a frozen core, and on our test molecules r²SCAN's 2p shifts of Al, Si, P and S were on average 6 to 7% larger than all-electron PySCF's, by up to 0.6 eV, and some metals' were off by as large a share or more. A small shift whose initial- and final-state parts nearly cancel can be off by a larger one. A member with unlike atoms of an element gives the sort that its note names. Unless the quantity names an element, that atom can be of another element from one member to the next, as the one that binds comes first. Outside metals each face has its own zero, its vacuum level, so a change of binding energy between faces includes that of their potentials, and spectra wouldn't show it as it stands. Members can differ in their site and coverage, and their own records have the known errors."], "members": [{"member": "AlMe₂(OiPr) monomer", "note": "2p3/2 of Al in C4H10AlO, bonded to O and C, and to 2 O of the surface; its sort is unchecked against measurements", "r²SCAN": 78.21, "HSE06": 78.2, "PBEsol": 78.05}, {"member": "AlMe₂Cl monomer", "note": "2p3/2 of Al in CH3AlCl, bonded to C and Cl, and to 3 O of the surface; its own record has a doubt; its sort is unchecked against measurements", "r²SCAN": 78.5, "HSE06": 78.48, "PBEsol": 78.29}, {"member": "AlMe₃ monomer", "note": "2p3/2 of Al in C2H6Al, bonded to 2 C, and to 2 O of the surface; its sort is unchecked against measurements", "r²SCAN": 77.18, "HSE06": 77.15, "PBEsol": 77.08}], "agreement": {"margin": 0.1, "all methods": {"on_each_member's_sign": {"agree": 3, "disagree": 0}, "on_each_pair's_order": {"agree": 3, "disagree": 0}}, "HSE06 against r²SCAN": {"on_each_member's_sign": {"agree": 3, "disagree": 0}, "on_each_pair's_order": {"agree": 3, "disagree": 0}, "mean_difference": -0.02, "mean_absolute_difference_as_percent_of_the_mean_size": 0.0, "mean_absolute_difference_in_changes_between_members_as_percent_of_their_mean_size": 1.5}, "PBEsol against r²SCAN": {"on_each_member's_sign": {"agree": 3, "disagree": 0}, "on_each_pair's_order": {"agree": 3, "disagree": 0}, "mean_difference": -0.157, "mean_absolute_difference_as_percent_of_the_mean_size": 0.2, "mean_absolute_difference_in_changes_between_members_as_percent_of_their_mean_size": 8.3}}}, {"quantity": "C 1s binding energy from the clean face's vacuum level, in eV", "methods_and_checks": ["Plane-wave PAW DFT in VASP 6.6.1, as the difference of total energies with and without a core hole, corrected on a surface for the hole's periodic images. Each functional takes the same structure, which r²SCAN+rVV10 in our DFT code relaxed, mostly from a learned potential's proposal. Each element's binding energies are tied to one measured line, so the functionals' agreement on their size shows little, and it's their changes between members that test them. The runs have a frozen core, and on our test molecules r²SCAN's 2p shifts of Al, Si, P and S were on average 6 to 7% larger than all-electron PySCF's, by up to 0.6 eV, and some metals' were off by as large a share or more. A small shift whose initial- and final-state parts nearly cancel can be off by a larger one. A member with unlike atoms of an element gives the sort that its note names. Unless the quantity names an element, that atom can be of another element from one member to the next, as the one that binds comes first. Outside metals each face has its own zero, its vacuum level, so a change of binding energy between faces includes that of their potentials, and spectra wouldn't show it as it stands. Members can differ in their site and coverage, and their own records have the known errors."], "members": [{"member": "AlMe₂(OiPr) monomer", "note": "1s of C in C4H10AlO, bonded to 3 H and Al; its sort is unchecked against measurements", "r²SCAN": 287.93, "HSE06": 287.98, "PBEsol": 288.0}, {"member": "AlMe₂Cl monomer", "note": "1s of C in CH3AlCl, bonded to 3 H and Al; its own record has a doubt; its sort is unchecked against measurements", "r²SCAN": 287.56, "HSE06": 287.64, "PBEsol": 287.68}, {"member": "AlMe₃ monomer", "note": "1s of C in C2H6Al, bonded to 3 H and Al; its sort is unchecked against measurements", "r²SCAN": 287.4, "HSE06": 287.45, "PBEsol": 287.49}], "agreement": {"margin": 0.1, "all methods": {"on_each_member's_sign": {"agree": 3, "disagree": 0}, "on_each_pair's_order": {"agree": 3, "disagree": 0}}, "HSE06 against r²SCAN": {"on_each_member's_sign": {"agree": 3, "disagree": 0}, "on_each_pair's_order": {"agree": 3, "disagree": 0}, "mean_difference": 0.06, "mean_absolute_difference_as_percent_of_the_mean_size": 0.0, "mean_absolute_difference_in_changes_between_members_as_percent_of_their_mean_size": 5.7}, "PBEsol against r²SCAN": {"on_each_member's_sign": {"agree": 3, "disagree": 0}, "on_each_pair's_order": {"agree": 3, "disagree": 0}, "mean_difference": 0.0933, "mean_absolute_difference_as_percent_of_the_mean_size": 0.0, "mean_absolute_difference_in_changes_between_members_as_percent_of_their_mean_size": 9.4}}}, {"quantity": "shift from the substrate's own line, of a surface atom that the species has changed, in eV", "methods_and_checks": ["Plane-wave PAW DFT in VASP 6.6.1, as the difference of total energies with and without a core hole, corrected on a surface for the hole's periodic images. Each functional takes the same structure, which r²SCAN+rVV10 in our DFT code relaxed, mostly from a learned potential's proposal. Each element's binding energies are tied to one measured line, so the functionals' agreement on their size shows little, and it's their changes between members that test them. The runs have a frozen core, and on our test molecules r²SCAN's 2p shifts of Al, Si, P and S were on average 6 to 7% larger than all-electron PySCF's, by up to 0.6 eV, and some metals' were off by as large a share or more. A small shift whose initial- and final-state parts nearly cancel can be off by a larger one. A member with unlike atoms of an element gives the sort that its note names. Unless the quantity names an element, that atom can be of another element from one member to the next, as the one that binds comes first. Outside metals each face has its own zero, its vacuum level, so a change of binding energy between faces includes that of their potentials, and spectra wouldn't show it as it stands. Members can differ in their site and coverage, and their own records have the known errors."], "members": [{"member": "AlMe₂(OiPr) monomer", "note": "1s of surface O bonded to H and Ta, and to Al of the species; its sort is unchecked against measurements", "r²SCAN": 1.75, "HSE06": 1.68, "PBEsol": 1.59}, {"member": "AlMe₂Cl monomer", "note": "1s of surface O bonded to 2 Ta, and to Al of the species; its own record has a doubt; its sort is unchecked against measurements", "r²SCAN": 0.02, "HSE06": -0.01, "PBEsol": -0.01}, {"member": "AlMe₃ monomer", "note": "1s of surface O bonded to Ta, and to Al of the species; its sort is unchecked against measurements", "r²SCAN": -0.59, "HSE06": -0.69, "PBEsol": -0.63}], "agreement": {"margin": 0.1, "all methods": {"on_each_member's_sign": {"agree": 2, "disagree": 0, "too_close_to_tell": 1}, "on_each_pair's_order": {"agree": 3, "disagree": 0}}, "HSE06 against r²SCAN": {"on_each_member's_sign": {"agree": 2, "disagree": 0, "too_close_to_tell": 1}, "on_each_pair's_order": {"agree": 3, "disagree": 0}, "mean_difference": -0.0667, "mean_absolute_difference_as_percent_of_the_mean_size": 8.5, "mean_absolute_difference_in_changes_between_members_as_percent_of_their_mean_size": 3.0}, "PBEsol against r²SCAN": {"on_each_member's_sign": {"agree": 2, "disagree": 0, "too_close_to_tell": 1}, "on_each_pair's_order": {"agree": 3, "disagree": 0}, "mean_difference": -0.0767, "mean_absolute_difference_as_percent_of_the_mean_size": 9.7, "mean_absolute_difference_in_changes_between_members_as_percent_of_their_mean_size": 5.6}}}]}